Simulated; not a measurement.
{"property": "XPS core-level shifts at a defect", "host": "monoclinic HfO₂", "formula": "HfO2", "space_group": "P2_1/c", "defect": "an interstitial Ti", "symbol": "Ti_i(+4)", "charge": 4, "series": ["Core-level shifts of Ti in monoclinic HfO₂", "Core-level shifts of the host's atoms around an interstitial guest in monoclinic HfO₂"], "method": "Every value is calculated by DFT, and not measured, in the plane-wave PAW program VASP 6.6.1. The cell has 144 sites, on a lattice from r²SCAN in our DFT code, with one mean-value k-point, a cutoff of 410 eV and the PAW files Hf_sv_GW, O and Ti_sv. The start is the lowest state of this charge in an earlier search of many sites, shapes and spins, in r²SCAN and HSE06. Its relaxation is in the meta-GGA r²SCAN, as a closed shell. That state's bonds, charges and core levels are used to choose at most three atoms, within 5.5 Å of the defect. On that structure, r²SCAN, the screened hybrid HSE06 and the GGA PBEsol give each one's binding energy as the difference of two total energies (ΔSCF), without and with a whole core hole. Its electron leaves the cell, the valence electrons relax, and the atoms and the other core electrons are held. The hole has no spin, and there is no spin–orbit coupling. Such an energy holds a constant of the PAW file, so only its shift is given, from a reference in the same supercell. Our own code aligns each cell with the perfect one by its far atoms' core levels, and takes out the potential of a charged defect's images, as Kumagai and Oba's point charges (Phys. Rev. B 89, 195205) in the crystal's calculated static permittivity. Bader charges are from critic2, with the smooth valence density summed in the whole density's basins, so they can differ from all-electron ones. The warm-ups start from neutral atoms' density, which in a charged cell draws a harmless warning from VASP's mixer (BRMIX).", "definitions": "A positive shift is to a higher binding energy. It's that between two peaks of one sample, with one Fermi level, in the limit of few defects. A defect that moves the Fermi level also moves all the peaks together, which isn't counted. A charged defect's own potential is counted, with no screening by free carriers or by a nearby defect of the other sign. The initial-state part is from the Kohn–Sham core level in the ground state, and the screening part is the rest, which is negative where the electrons screen the hole better than at the reference. The final state is the one that an SCF with a closed shell reached, and there are no satellites, widths or intensities. Few atoms lie beside a dilute defect, so a shift doesn't show that its peak could be seen. A small v is a vacancy.", "lab_check": "This method missed its lab check, whose mark was a mean miss of 25%. On 36 shifts of a host's atom with one or two known bonds changed, r²SCAN's mean miss was 0.63 eV, or 56% of the measured shifts' mean size (59% in HSE06 and 52% in PBEsol). Of the 34 that were measured at 0.3 eV or more, it gave 33 the right sign and 1 almost no shift, but it gave the smaller shift of Si–H in silicon the wrong sign. All are lines of O, C, Si, Ge or As, so no metal's line was checked, and none was measured at a lone defect in a bulk crystal. They are of the same bond at a surface, at an interface or in a film, where its strain, screening and charge differ. Our shift was too large in 13 of the 14 where our defect was charged (mostly O–H), and too small in 15 of the 22 where it was neutral. On 6 shifts between two forms of a guest, mostly in heavily doped or implanted samples, r²SCAN's mean miss was 2.55 eV (89%), with every sign right. Most of that miss is from two shifts in SiO₂ between forms of opposite charge, which it made about 2.5 times too large.", "known_error": "In our tests in r²SCAN, a cell about twice as large moved 35 shifts at 16 charged defects by a mean 0.02 eV (1.5% of their mean size) and at most 0.08, and 12 shifts at 6 neutral ones by a mean 0.04 eV (6%) and at most 0.15, at a deep defect in silicon. A cutoff of 600 eV with harder PAW files for the light elements moved 20 shifts by a mean 0.01 eV (0.7%). Like atoms' core levels in the perfect cells differ by up to 0.04 eV, and mostly by under 0.01, so a shift of under 0.1 eV means little. Searching 47 defects again, with three times the random moves, found a state that was over 0.1 eV lower at 5 of their 154 stable charges (3%), all in oxides.", "notes": ["In our tests on a few gas molecules, this PAW file for Hf, with its frozen core, made Hf 4f shifts from the HfO₂ molecule's line about 0.3 eV (19%) larger than all-electron ΔSCF's in PySCF."], "lines": [{"line": "Ti 2p", "atom": "Ti1", "which": "the defect's own Ti", "neighbours_in_r²SCAN": "5 O at 1.83 to 1.97 Å and 2 Hf at 2.62 to 2.83 Å", "Bader_charge_in_r²SCAN_e": 2.13, "against": "the line of Ti_Hf(0) in the same crystal", "note": "With the hole the lowest empty level lies only 0.19 eV in PBEsol above the highest filled one, at this k-point, and the far atoms feel only part of the charge that they do of a hole in the perfect crystal (66% in r²SCAN). So some charge may have fallen towards that hole, or another final state may lie close by, and this shift is less sure.", "shift_eV": {"r²SCAN": 0.35, "HSE06": 0.4, "PBEsol": 0.35}, "agreement_between_methods": "The three methods agree on the sign. They span 0.05 eV, or 14% of their mean size.", "parts_in_r²SCAN_eV": {"initial_state": 0.15, "screening": 0.2}, "alignment_and_images_included_in_r²SCAN_eV": 0.91, "reference_sites_in_r²SCAN": [{"neighbours": "7 O at 1.89 to 2.31 Å", "Bader_charge_e": 2.32}]}, {"line": "O 1s", "atom": "O2", "which": "the O whose bonds the defect changes most, or one of several such, which is on or near a site of its own, 1.8 Å from the nearest part of the defect", "neighbours_in_r²SCAN": "1 Ti at 1.83 Å and 3 Hf at 2.22 to 2.26 Å", "Bader_charge_in_r²SCAN_e": -1.23, "against": "the line of O on the same kind of site in the perfect crystal", "shift_eV": {"r²SCAN": 2.09, "HSE06": 2.21, "PBEsol": 1.99}, "shift_from_the_mean_line_of_all_its_sites_eV": {"r²SCAN": 1.85, "HSE06": 1.95, "PBEsol": 1.75}, "agreement_between_methods": "The three methods agree on the sign. They span 0.22 eV, or 10% of their mean size.", "parts_in_r²SCAN_eV": {"initial_state": 2.31, "screening": -0.22}, "alignment_and_images_included_in_r²SCAN_eV": 0.85, "reference_sites_in_r²SCAN": [{"share": 0.5, "neighbours": "4 Hf at 2.14 to 2.25 Å", "Bader_charge_e": -1.35, "shift_from_the_mean_eV": 0.24}, {"is_this_atom's": true, "share": 0.5, "neighbours": "3 Hf at 2.04 to 2.14 Å", "Bader_charge_e": -1.29, "shift_from_the_mean_eV": -0.24}]}, {"line": "Hf 4f", "atom": "Hf7", "which": "the Hf whose bonds the defect changes most, or one of several such, which is on or near a site of its own, 2.6 Å from the nearest part of the defect", "neighbours_in_r²SCAN": "7 O at 1.96 to 2.38 Å and 1 Ti at 2.62 Å", "Bader_charge_in_r²SCAN_e": 2.54, "against": "the line of Hf in the perfect crystal", "shift_eV": {"r²SCAN": 0.97, "HSE06": 1.0, "PBEsol": 0.9}, "agreement_between_methods": "The three methods agree on the sign. They span 0.10 eV, or 10% of their mean size.", "parts_in_r²SCAN_eV": {"initial_state": 1.01, "screening": -0.04}, "alignment_and_images_included_in_r²SCAN_eV": 0.84, "reference_sites_in_r²SCAN": [{"neighbours": "7 O at 2.04 to 2.25 Å", "Bader_charge_e": 2.65}]}], "structure_in_r²SCAN": {"shape": "One Ti lies between the sites, with 5 O at 1.83 to 1.97 Å and 2 Hf at 2.62 to 2.83 Å.", "largest_force_eV_per_Å": 0.03, "triplet_above_the_closed_shell_at_this_structure_and_k_point_eV": 3.15, "nearest_and_most_shifted_atoms": {"columns": "atom, x, y and z (Å from the defect's middle), Bader charge (e), and initial-state shift (eV; Hf 4f, O 1s and Ti 2p) from its own site in the perfect crystal, or for one of the defect's own atoms from its reference", "rows": ["Ti1 0.000 0.000 0.000 +2.13 +0.15", "O2 -0.921 -1.410 0.720 -1.23 +2.31", "O3 1.672 -0.826 -0.220 -1.29 +2.07", "O4 -0.339 1.018 1.552 -1.27 +1.85", "O5 -0.476 -0.530 -1.756 -1.26 +1.78", "O6 0.092 1.768 -0.862 -1.29 +1.62", "Hf7 1.598 0.621 -1.977 +2.54 +1.01", "Hf8 -2.364 0.043 1.564 +2.60 +0.95", "O9 2.462 1.558 -0.093 -1.36 +0.84", "O10 1.461 -1.098 2.345 -1.36 +0.81", "Hf11 0.885 -2.689 1.039 +2.61 +0.86", "O12 -2.675 1.464 0.022 -1.35 +0.88", "Hf13 0.927 2.763 0.962 +2.65 +1.00", "Hf14 -1.723 -2.236 -1.227 +2.65 +1.00", "O15 0.069 -3.173 -0.884 -1.29 +0.79", "O16 -3.215 -1.029 -0.177 -1.35 +0.80", "O17 0.546 1.204 -3.553 -1.27 +1.23", "O18 2.372 -1.022 -2.876 -1.33 +1.21", "O19 3.012 1.723 -2.770 -1.30 +1.23"]}, "references": {"Ti_Hf(0)": "One Ti lies on a 7-fold site of Hf, with 7 O at 1.89 to 2.31 Å."}, "primitive_cell_Å": ["5.1136 0.0000 -0.0068", "0.0000 5.1816 0.0000", "-0.8647 0.0000 5.2237"], "supercell_matrix": [[-1, 2, -1], [1, 2, 1], [2, -1, -1]], "nearest_image_Å": 12.4}, "run_times": ["r²SCAN relaxation in VASP, with core levels and a triplet's single point, 2 runs (144 to 145 atoms): 769 to 1,040 s each on 16 vCPUs (AMD EPYC).", "r²SCAN relaxation of the perfect cell in VASP, with core levels and Bader charges (144 atoms): 341 s on 16 vCPUs (AMD EPYC).", "r²SCAN single point in VASP, and its Bader charges in critic2, 3 runs (144 to 145 atoms): 274 to 404 s each on 16 vCPUs (AMD EPYC).", "r²SCAN single points without a core hole and with each, in VASP, from a semilocal warm-up, 4 runs (144 to 145 atoms): 468 to 1,050 s each on 16 vCPUs (AMD EPYC).", "HSE06 single point without a core hole, in VASP, from a semilocal warm-up, 3 runs (144 to 145 atoms): 1,096 to 2,131 s each on 16 vCPUs (Intel Xeon).", "HSE06 single point with a core hole, in VASP, from a semilocal warm-up, 7 runs (144 to 145 atoms): 1,108 to 13,012 s each on 16 vCPUs (AMD EPYC, Intel Xeon).", "PBEsol single points without a core hole and with each, in VASP, from a semilocal warm-up, 4 runs (144 to 145 atoms): 370 to 1,321 s each on 16 vCPUs (AMD EPYC).", "PBEsol single point without a core hole, in VASP, from a semilocal warm-up (144 atoms): 222 s on 16 vCPUs (AMD EPYC)."]}